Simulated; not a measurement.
{"step": "MoHO2Br* → MoO2Br* + H*", "face": "Mo(110)", "about": "Part of a network of reactions for the thermal atomic layer deposition of Mo on itself. The slab was cut from the crystal at rev-vdW-DF2's lattice (a = 3.149 Å), and is 6.7 Å thick, with its lowest 50% of atoms held. In rev-vdW-DF2's tests of this slab with Cl, CO and an adatom, a finer k-mesh than the energies' moved an energy of adsorption by up to 0.03 eV (1.5%), a wider cell (where the site was the same) by 0.02 eV (0.8%), and more held layers by 0.02 eV (0.9%), where the percentages are of those energies' mean size. ", "method": "Plane-wave PAW DFT in our DFT code. rev-vdW-DF2 made the structures and vibrations, from starts that learned potentials proposed, and r²SCAN+rVV10, optB88-vdW and RPBE are single points on those structures. optB88-vdW is close kin to rev-vdW-DF2, so their agreement shows little, and RPBE has no dispersion, so it binds large fragments too weakly. A star marks what is adsorbed. Each fragment is alone in its cell on a clean face, where a film that grows is crowded and rough. Energies are electronic, with no zero-point energy unless they say so. The slab is Mo64, with its lowest 32 atoms held, in a cell of 1.12 nm² by 22.5 Å, with a dipole correction. Its k-mesh is 2×2 shifted for structures and 3×3 for energies, which are extrapolated from a Gaussian smearing of 0.2 eV. Each energy had a search for lower electronic states. rev-vdW-DF2's also tested for a magnet, and the other methods have spin only where it found one. Wavenumbers are with the slab held still, so by the reduced mass the stretch of a bond to one of its atoms is too low, by up to about half where that atom is much the lighter. Reactants and products are each at their lowest found, and apart, from runs that aren't among those timed here. Atoms count as bonded within 1.22 times the sum of their covalent radii plus 0.1 Å, and hollows of different stacking aren't told apart.", "search": "The learned potential PET-MAD began 18 scans and 40 guesses with the bonds half made, and refined the lowest, which it also tried at 24 other places. Another learned potential climbed from 32 copies of the lowest tops. DFT tried 4 of the lowest paths, and a lower one may exist. Moves between sites and conformers are taken to be faster than the step. One calculator jumped between all these structures, which is the likely cause of any warning on its trajectory's energy.", "known_errors": ["Against 15 barriers of small molecules on Ru, Rh, Ir and NiAl, derived from measurements (three are those of functionals that match molecular beams, one of them RPBE), the mean absolute error was 0.41 eV (46% of the mean size) in rev-vdW-DF2, 0.50 (55%) in r²SCAN+rVV10, 0.35 (39%) in optB88-vdW and 0.16 (18%) in RPBE. On average rev-vdW-DF2 put the 7 from the gas 0.56 eV (77%) too low, the 5 splittings on the surface 0.29 eV (31%) too low and the 3 recombinations 0.28 eV (22%) too high. In rev-vdW-DF2, 29 differences between them of over 0.2 eV (0.87 on average) were 58% off, and 86% had the right sign. So rev-vdW-DF2 missed our pass mark (0.2 eV and 25%, with differences under 50% off and 85% right in sign). RPBE met it. Trends between faces are barely tested. No measured case had a halogen, a precursor or a large ligand, or was on Mo or a silicide.", "In all 26 whole reactions that were checked against tabulated enthalpies (of metal halides, carbonyls and RuO₄), all four methods put the way from the gaseous precursor to the film too far uphill, by a mean 1.6 to 1.9 eV a molecule (47% to 57% of the mean size). Their spread doesn't show this error, and how it's shared among the steps is unknown.", "A random 162 steps were searched again on PET-MAD alone, about three times as hard and from another seed. In rev-vdW-DF2 its top was over 0.1 eV lower (about 14% of a typical barrier) in 24, and that much higher in 11. Only 10 of the lower ones were converged saddles that lead to the products, and those were at most 0.5 eV lower.", "As a test of the program alone, VASP made r²SCAN+rVV10 single points on the same structures for 1099 steps of smaller fragments without spin. Its barriers differed from our DFT code's by a mean 0.004 eV (0.6% of their mean size), and by at most 0.03."], "outcome": "The top is a saddle that was converged on DFT's forces, with a negative curvature along its mode. DFT relaxations from its two sides gave the structures before and after it. Those could stop at 0.05 eV/Å, so either may be a shelf and no true minimum.", "top_above_the_reactants_eV": {"rev-vdW-DF2": 0.43, "r²SCAN+rVV10": 0.43, "optB88-vdW": 0.44, "RPBE": 0.42, "range": "0.02 eV, 5% of their mean size (0.01 eV without RPBE)"}, "reaction_energy_eV": {"rev-vdW-DF2": -0.15, "r²SCAN+rVV10": -0.18, "optB88-vdW": -0.19, "RPBE": -0.25, "range": "0.10 eV, 52% of their mean size (0.04 eV without RPBE)", "signs": "agree"}, "rates": {"about": "By transition-state theory, at kT/h over the highest in free energy of the top and the two sides, with no tunnelling, diffusion or count of equivalent paths. Where two fragments meet, a constant is per site, and is to be multiplied by both coverages. The adsorbate's atoms vibrate harmonically on a rigid slab, with imaginary modes and those under 50 cm⁻¹ raised to that, which understates the entropy of what is loosely bound.", "°C": [200, 300, 400], "forward": {"rev-vdW-DF2_zero_point_change_to_the_top_eV": -0.05, "rev-vdW-DF2_prefactor_over_the_top_at_300_°C_per_s": "1.3e+13", "log10_rate_constant_per_s": {"rev-vdW-DF2": [9.0, 9.8, 10.3], "r²SCAN+rVV10": [8.9, 9.7, 10.3], "optB88-vdW": [8.9, 9.7, 10.2], "RPBE": [9.1, 9.8, 10.3], "range": [0.2, 0.1, 0.1], "range_without_RPBE": [0.1, 0.1, 0.1]}}, "backward": {"rev-vdW-DF2_zero_point_change_to_the_top_eV": -0.03, "rev-vdW-DF2_prefactor_over_the_top_at_300_°C_per_s": "9.3e+12", "log10_rate_constant_per_s": {"rev-vdW-DF2": [7.1, 8.2, 8.9], "r²SCAN+rVV10": [6.6, 7.8, 8.6], "optB88-vdW": [6.5, 7.6, 8.5], "RPBE": [6.1, 7.3, 8.2], "range": [1.0, 0.9, 0.7], "range_without_RPBE": [0.6, 0.6, 0.4]}}}, "in_rev-vdW-DF2": {"apart": {"MoHO2Br*": "Mo to 4 Mo; Br to 3 Mo; H to 1 Mo; O to 2 Mo; O to 3 Mo", "MoO2Br*": "Mo to 4 Mo; Br to 1 Mo; O to 3 Mo (×2)", "H*": "H to 3 Mo"}, "along_the_path": {"before": {"eV_against_the_top_on_the_structures_mesh": -0.41, "parting_Mo1–H3_Å": 1.87, "bonded": "Mo to 4 Mo; Br to 3 Mo; H to 1 Mo; O to 2 Mo; O to 3 Mo"}, "top": {"eV_against_the_top_on_the_structures_mesh": 0.0, "parting_Mo1–H3_Å": 2.96, "bonded": "Mo to 4 Mo; Br to 3 Mo; H to 2 Mo; O to 2 Mo; O to 3 Mo"}, "after": {"eV_against_the_top_on_the_structures_mesh": -0.34, "parting_Mo1–H3_Å": 3.69, "bonded": "Mo to 4 Mo; Br to 3 Mo; H to 3 Mo; O to 2 Mo; O to 3 Mo"}}, "at_the_top": {"bonds_to_the_slab_Å": {"Mo1–Mo(s)": [2.43, 2.57, 2.64, 3.12], "Br2–Mo(s)": [2.79, 2.79, 2.84], "H3–Mo(s)": [1.93, 1.95], "O4–Mo(s)": [2.07, 2.12], "O5–Mo(s)": [2.12, 2.14, 2.15]}, "own_bonds_Å": {"Mo1–Br2": 2.82, "Mo1–O4": 1.99, "Mo1–O5": 2.15}, "bader_charge_e": -2.32, "bader_charges_e": {"Mo1": 0.8, "Br2": -0.53, "H3": -0.43, "O4": -1.06, "O5": -1.1}, "work_function_eV": {"clean": 4.84, "with_it": 4.44}, "d_band_centre_of_the_bonded_atoms_when_clean_eV": -0.21, "largest_move_of_a_slab_atom_Å": 0.19, "wavenumbers_cm-1": "681i 65 71 105 141 146 205 292 310 339 395 429 518 956 1226", "structure_Å": "Mo1 0.00 0.00 1.86; Br2 2.78 -0.21 2.30; H3 -1.17 2.62 1.17; O4 -1.98 -0.04 1.69; O5 0.02 -2.10 1.40; Mo(s) -1.35 -1.23 0.05; Mo(s) -2.25 1.34 0.17; Mo(s) 1.48 -1.26 0.07; Mo(s) 0.55 1.46 0.00; Mo(s) 4.17 -1.25 0.06; Mo(s) 3.25 1.37 0.05; Mo(s) -0.37 3.97 0.04; Mo(s) -0.33 -3.76 0.09"}}, "run_times": ["a search for a fragment's poses with the learned potential PET-MAD (69 atoms): 610 s on 16 vCPUs (Intel Xeon).", "a search for a step's saddles with the learned potential PET-MAD (69 atoms): 812 s on 16 vCPUs (AMD EPYC).", "rev-vdW-DF2 search for a saddle and its ends in our DFT code, with the learned potential PET-MAD choosing the steps, 2 runs (69 atoms): 2,034 to 2,459 s each on 16 vCPUs (Intel Xeon).", "rev-vdW-DF2 relaxation of a slab in our DFT code (64 atoms): 29 s on 16 vCPUs (AMD EPYC).", "rev-vdW-DF2 single point on a slab in our DFT code, with a search for lower electronic states, 3 runs (64 to 69 atoms): 19 to 269 s each on 16 vCPUs (AMD EPYC).", "r²SCAN+rVV10 single point on a slab in our DFT code, with a search for lower electronic states, 2 runs (64 to 69 atoms): 105 to 123 s each on 16 vCPUs (AMD EPYC).", "optB88-vdW single point on a slab in our DFT code, with a search for lower electronic states, 2 runs (64 to 69 atoms): 37 to 101 s each on 16 vCPUs (AMD EPYC, Intel Xeon).", "RPBE single point on a slab in our DFT code, with a search for lower electronic states, 2 runs (64 to 69 atoms): 32 to 34 s each on 16 vCPUs (AMD EPYC).", "searches for saddles and their ends with a learned potential, and not DFT (69 atoms): 16 s on one shared H100.", "rev-vdW-DF2 force constants of an adsorbate by finite differences in our DFT code (69 atoms): 463 s on 16 vCPUs (Intel Xeon)."]}